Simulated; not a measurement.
{"formula": "SrMoF5", "space_group": "C2/c", "property": "magnetic ordering temperature, exchange couplings and magnons", "method": {"name": "r²SCAN+U (U = 2.7 eV on Mo) fit to collinear orders' energies, with a classical Monte Carlo", "program": "The DFT code and UppASD 6.0.2", "known_error": "On oxides and fluorides with a U it was mostly too low, and came within a quarter of the measured ordering temperature for 7 of 9 in our first test but only 1 of 11 in a second, where it gave 0.1 to 2 times the measured one, and it was far too high for a ferromagnetic iodide."}, "notes": ["These values belong to the calculated collinear order, which may well not be the real one, and another order would have others.", "The couplings are from the energies of collinear orders, with the relaxed crystal held. 16 runs were made, in cells of up to 28 atoms. The k-meshes have 20 to 45 points.", "The model leaves out anisotropy, which can hold a collinear order against a small gain.", "The Curie–Weiss temperature is much rougher than an ordering temperature, and can have the wrong sign where couplings compete.", "A coupling's neighbours are the number of such pairs that an atom of its first site has, on average.", "With the same couplings, quantum spins S would have mean-field and Curie–Weiss temperatures (S + 1)/S times as large as these classical ones.", "With a U the couplings and magnons may still be too strong. Classical spins order too low, which can hide that in the temperature.", "The remaining notes are on the crystal's structure and ground state.", "The gap in r²SCAN+U may be too narrow, but a U on Mo or W can also open a gap in a crystal that is really a metal.", "r²SCAN+U can choose the wrong magnetic order, or give one to a crystal that really has none."], "caution": "Some of these results are doubtful; see the notes after them.", "structure": {"cell": {"a": 9.641, "b": 6.959, "c": 8.064, "beta": 114.65}, "sites": [["Sr", "4e", 0, 0.4585, 0.25], ["Mo", "4a", 0, 0, 0], ["F", "4e", 0, 0.0852, 0.25], ["F", "8f", 0.0093, 0.2951, 0.9726], ["F", "8f", 0.231, 0.0209, 0.6187]], "relaxed_in": "r²SCAN+U (U = 2.7 eV on Mo)", "starting_structure": "a guess, made by putting other elements into a known structure and scaling its cell"}, "values": {"neel_temperature_K": null, "mean_field_temperature_K": null, "curie_weiss_temperature_K": -7.9, "model_keeps_the_order": false, "magnon_bandwidth_meV": null, "mean_spins_with_what_they_induce_μB": {"Mo": 3.0}, "chief_couplings": [{"pair": "Mo–Mo", "distance_Å": 4.03, "neighbours": 2, "spins": "opposed", "J_meV": -1.12}, {"pair": "Mo–Mo", "distance_Å": 5.95, "neighbours": 8, "spins": "half opposed", "J_meV": 0.02}, {"pair": "Mo–Mo", "distance_Å": 6.96, "neighbours": 2, "spins": "parallel", "J_meV": 0.0}, {"pair": "Mo–Mo", "distance_Å": 8.04, "neighbours": 4, "spins": "opposed", "J_meV": 0.0}, {"pair": "Mo–Mo", "distance_Å": 8.06, "neighbours": 2, "spins": "parallel", "J_meV": 0.02}]}, "ground_state": {"method": "r²SCAN+U", "program": "dft", "energy_above_hull_meV_per_atom": 25, "magnetic_order": "antiferromagnetic"}, "notes_on_the_results": {"notes": ["They are fitted to E = −Σ J e·e over pairs of unit vectors, so a positive J favours parallel spins. There are 7 couplings, out to 8.1 Å, which take in those of longer bonds. The fit misses the energies by 0.00 meV per spin, where those energies span 2.3 meV per spin.", "All of one atom's couplings add up to: Mo +2.26 meV. In such a sum each counts as positive where it favours this order. In the model, parallel spins lie 2.1 meV per spin above this order, with the structure held.", "Cooled in UppASD, the model ends in another collinear order, 0.02 meV per spin below this order. That gain is 1.6% of the cooled state's energy. In that state the Mo–Mo pairs at 5.95 Å that are opposed in this order have a mean cosine of +1.00, and the Mo–Mo pairs at 5.95 Å that are parallel in this order have a mean cosine of −1.00.", "In a classical Monte Carlo (UppASD) the cooled state orders at 1.4 K, against 8.9 K in mean field. Since that state isn't the collinear order that was calculated, neither of its temperatures is given as a value. Its couplings of over a twentieth of the strongest join the spins only into chains. The Monte Carlo's figure then rests on what little holds the order together, and on the shape of the sample that was simulated, so it isn't given as a value. Whether and where the real crystal orders would also depend on quantum fluctuations and on the anisotropy, which is left out.", "The remaining notes are on the crystal's structure and ground state.", "In rougher runs, whose k-points may differ, another magnetic order has nearly the lowest one's energy, and a gap in r²SCAN+U that is about 0.5 eV narrower."]}, "run_times": {"this_property": ["r²SCAN+U single point, 15 runs (spin-polarised): from 9 s (14 atoms, 45 k-points) to 21 s (28 atoms, 24 k-points) on 16 vCPUs (AMD EPYC), summing to 3.8 min.", "r²SCAN+U single point (14 atoms, 45 k-points, spin-polarised): 15 s on 4 vCPUs (AMD EPYC).", "UppASD, classical Heisenberg Monte Carlo temperature scan with the model's ground state (2 spins and 18 couplings per cell, supercells of some thousands of spins): 35 s on 16 vCPUs (Intel Xeon).", "Together these used 72 vCPU-minutes."]}}